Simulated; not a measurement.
{"material": "amorphous B₆₈Y₁₇P₁₅ oxide", "nominal_atomic_percent": {"B": 25.66, "O": 62.26, "P": 5.66, "Y": 6.42}, "how_its_cells_were_made": "The learned potential PET-MAD-S 1.6 cooled 6 melts of about 101 atoms (starting temperature 2800 to 3200 K) at 76 to 88 K/ps, with its pressure corrected to DFT's, to 45% of their starting temperature, and then to 300 K in a few ps. VASP, in r²SCAN+rVV10 without spin, then relaxed each glass's atoms and volume at 0 K. Springs kept the hot anions from pairing. So fast a quench leaves more disorder than a real glass has, and the composition may really crystallise or unmix.", "caution": "Some of these results are doubtful; see the notes after them.", "cell": "Number 2 of 6. One cell's values scatter about the glass's.", "atoms_in_the_cell": {"B": 26, "O": 62, "P": 5, "Y": 7}, "structure": {"method": "A learned potential's quench, last relaxed in r²SCAN+rVV10 by our DFT code.", "cubic_cell_side_angstrom": 10.679, "positions_angstrom": {"B": [[1.06, 4.14, 1.49], [2.5, 9.84, 10.07], [2.91, 4.55, 6.44], [2.85, 5.44, 2.73], [6.44, 5.1, 9.7], [6.62, 3.93, 2.02], [7.51, 6.13, 1.83], [3.99, 1.99, 10.35], [3.17, 0.46, 1.38], [10.64, 5.49, 5.47], [3.66, 2.24, 6.26], [5.03, 0.36, 4.87], [0.81, 5.96, 10.49], [1.61, 7.73, 8.91], [10.05, 7.16, 8.86], [6.02, 7.81, 0.9], [0.09, 9.36, 2.48], [1.88, 0.3, 6.31], [8.86, 10.65, 8.55], [1.62, 6.66, 6.52], [1.35, 7.27, 1.91], [0.78, 10.65, 8.55], [5.05, 4.61, 3.8], [3.57, 3.42, 8.46], [9.6, 2.58, 1.71], [8.74, 8.1, 2.51]], "O": [[10.39, 4.48, 6.38], [6.91, 8.8, 6.27], [7.92, 0.63, 4.97], [5.54, 10.16, 7.88], [5.36, 7.87, 10.37], [2.66, 8.68, 9.39], [3.48, 1.69, 0.95], [0.33, 10.63, 2.99], [1.26, 10.31, 7.31], [5.54, 0.33, 3.66], [1.41, 1.98, 3.92], [2.37, 5.68, 5.9], [1.62, 0.1, 9.66], [7.65, 4.82, 2.16], [4.81, 1.54, 5.61], [1.92, 6.51, 9.7], [3.27, 3.51, 5.68], [0.33, 6.78, 6.03], [9.51, 9.17, 1.98], [7.46, 2.32, 9.34], [5.71, 4.79, 5.03], [3.25, 10.04, 0.54], [5.22, 5.02, 9.44], [6.6, 3.15, 0.87], [10.09, 1.55, 5.88], [6.26, 6.56, 1.45], [4.99, 1.27, 9.8], [7.68, 5.17, 9.83], [0.28, 8.19, 8.94], [4.8, 7.86, 7.21], [8.19, 8.39, 3.71], [2.53, 1.43, 6.55], [10.43, 5.36, 4.17], [10.16, 0.28, 8.79], [5.58, 3.79, 2.84], [2.78, 0.21, 2.7], [0.56, 6.87, 0.92], [2.12, 7.37, 7.55], [3.95, 5.32, 3.55], [8.59, 6.95, 1.82], [1.86, 10.41, 4.99], [1.06, 8.45, 2.6], [0.99, 4.6, 0.24], [2.53, 6.7, 2.34], [9.66, 9.75, 5.94], [8.99, 1.91, 2.68], [3.05, 4.56, 7.86], [9.01, 7.09, 7.98], [4.73, 9.81, 5.56], [7.01, 3.66, 6.95], [7.93, 3.61, 4.62], [4.25, 2.58, 7.62], [10.31, 5.98, 9.54], [9.08, 2.66, 0.42], [8.04, 9.95, 9.29], [8.3, 0.61, 7.37], [6.49, 8.98, 1.43], [7.33, 0.83, 0.76], [0.07, 3.29, 2.01], [2.08, 4.36, 2.39], [3.39, 3.09, 9.76], [7.81, 5.73, 6.04]], "P": [[9.05, 0.46, 5.96], [1.62, 0.55, 3.68], [5.51, 9.1, 6.73], [7.14, 4.41, 5.59], [7.61, 2.19, 0.16]], "Y": [[7.5, 10.61, 2.92], [8.74, 7.81, 5.82], [6.18, 1.64, 7.65], [8.94, 4.87, 8.0], [10.14, 3.15, 4.34], [6.08, 10.01, 10.15], [4.0, 6.78, 8.92]]}}, "density": {"method": "The volume that VASP's r²SCAN+rVV10 gave after the learned potential's quench.", "known_error": "It was 4% from the measured density (root mean square) in 45 oxide glasses and dense films.", "g_per_cm3": 2.8}, "thermal_conductivity": {"method": "Calculated by the harmonic theory of Allen and Feldman, in r²SCAN+rVV10 without spin, by our plane-wave PAW DFT code. That relaxed the cell's atoms again at its volume, to 0.003 eV/Å, and found its force constants by perturbation theory, at 500 eV and Γ. They were interpolated to 4×4×4 wavevectors, with the long-ranged forces of the Born charges. A mode's diffusivity sums its couplings to the others by the heat flux, and we gave that sum's delta function a Gaussian's standard deviation of 1.8 meV, which is four spacings of the lower half of the modes. The modes have Bose–Einstein statistics, and the structure is frozen at every temperature. Anharmonicity, the long free paths of sound waves, any electrons' heat and a film's interfaces are left out.", "known_error": "It usually reads low, and it failed its check on films. For about 55 bulk oxide glasses at room temperature, it gave a median 0.8 of the measured value, and 0.65 to 1.1 for eight in ten. About a quarter of those were measured as diffusivities, which we multiplied by our own heat capacities. For 19 oxide and nitride films the median was 0.8 too, but that range was 0.5 to 1.6, and it predicted the changes between one laboratory's films no better than assuming none. In–Zn and In–Ga–Zn oxides read 0.45 to 0.75, and no oxide of Hf or Zr could be checked. Other temperatures are nearly unchecked, and the cold values can be much lower still, as Si₃N₄'s was at 100 K.", "at_300_k_w_per_m_k": 0.576, "along_x_y_and_z_at_300_k_w_per_m_k": [0.518, 0.574, 0.635], "by_temperature_w_per_m_k": {"100 K": 0.324, "150 K": 0.416, "200 K": 0.481, "250 K": 0.533, "300 K": 0.576, "400 K": 0.645, "500 K": 0.696, "600 K": 0.734}}, "dielectric_response": {"method": "Perturbation theory in r²SCAN+rVV10 by our DFT code, on a shifted 2×2×2 mesh, with the ions' part from the harmonic modes at Γ. One soft mode can dominate that part in a cell.", "known_error": "These weren't themselves checked against measurements. In 356 oxide cells both constants were a median 2% above those of a method in VASP, whose static constant erred by about 25% against measured oxides. That one was 1.6 to 1.8 times too high for five of nine films with much La or Zr, and only 0.4 to 0.6 of the four highest measured constants, those of Nb₂O₅, SrTa₂O₆, LaLuO₃ and a bismuth borate.", "electronic_dielectric_constant": 2.56, "static_dielectric_constant": 5.84, "mean_born_charges_e": {"B": 2.29, "O": -1.66, "P": 3.62, "Y": 3.65}}, "notes_on_the_results": {"caution": ["In this cell, as last relaxed in r²SCAN+rVV10 by our DFT code, boron has only two neighbours within 2 Å at 1 of 26 sites. The learned potential's fast quench often leaves such atoms, which a real glass needn't have. In r²SCAN+rVV10, cells with them typically have a harmonic mode at 1,800 to 2,100 cm⁻¹, which cells without them lack."]}, "run_times": ["r²SCAN+rVV10 relaxation, perturbation theory with a field and Allen–Feldman sums in our DFT code (100 atoms): 385 s on 16 vCPUs (AMD EPYC)."]}